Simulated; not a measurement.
{"formula": "KHgMnCl5", "space_group": "C2/c", "property": "relaxed structure and formation energy", "method": {"name": "r²SCAN+U+rVV10 (U = 1.7 eV on Mn)", "program": "dft", "known_error": "On oxides and halides with a U in our tests, it missed measured formation enthalpies by 0.03 eV per atom and volumes by 2% on average. Its competing phases and elements may have used any of our builds. Put on one zero, their energies agreed within 0.13 meV per atom in nine of ten, but about one magnetic run in fifty ended in another state."}, "notes": ["A learned potential took the relaxation's first steps, and DFT finished it. No distortion of lower symmetry was looked for, except any that an order of spins or orbitals brings, so the crystal may be unstable against one.", "The values with spin–orbit coupling rest on a further run, with no atom moved and the spins started along c. All the others leave it out.", "The hull is built from a list of measured and predicted phases of these elements, in the same method. Most of those were relaxed by a learned potential and then loosely by DFT, which in a few left the potential's cell as it was.", "The energies of the metals with a U, and of O₂, F₂ and Cl₂, each have a shift that is fitted to measured formation enthalpies.", "A label such as Cl1 counts that element's sites, in the structure's order.", "The formation energy is relative to bcc K, solid Hg, Mn's fitted energy and Cl₂'s fitted energy.", "Our list of phases has no other structure of this formula, so none was compared.", "Its gap is called direct or indirect in the zone of the magnetic cell, which is twice as large as the crystal's primitive cell and folds its bands.", "In our tests on five chlorides and bromides, the gap in r²SCAN with a U was up to 1.5 eV too narrow.", "r²SCAN+U+rVV10 can choose the wrong magnetic order, or give one to a crystal that really has none."], "structure": {"cell": {"a": 8.718, "b": 11.974, "c": 9.06, "beta": 111.17}, "sites": [["K", "4e", 0, 0.3537, 0.25], ["Hg", "4a", 0, 0, 0], ["Mn", "4e", 0, 0.6825, 0.25], ["Cl", "4e", 0, 0.0899, 0.25], ["Cl", "8f", 0.1303, 0.2053, 0.6169], ["Cl", "8f", 0.1769, 0.4327, 0.9544]], "relaxed_in": "r²SCAN+U+rVV10 (U = 1.7 eV on Mn)", "before_relaxation": {"source": "a calculated one from the Alexandria database", "space_group": "C2/c", "cell": {"a": 8.943, "b": 12.183, "c": 9.41, "beta": 111.95}, "sites": [["K", "4e", 0, 0.3484, 0.25], ["Hg", "4a", 0, 0, 0], ["Mn", "4e", 0, 0.6842, 0.25], ["Cl", "4e", 0, 0.0842, 0.25], ["Cl", "8f", 0.1209, 0.2074, 0.6159], ["Cl", "8f", 0.1756, 0.4333, 0.9376]]}}, "values": {"formation_energy_eV_per_atom": -1.429, "energy_above_hull_meV_per_atom": 59, "band_gap_eV": 2.32, "gap_is_direct": true, "least_direct_gap_eV": 2.32, "density_g_per_cm3": 3.55, "volume_Å3_per_atom": 27.56, "magnetic_order": "antiferromagnetic", "kind_of_order_is_decided_in_this_method": true, "net_moment_μB_per_formula_unit": 0.0, "formation_energy_with_spin_orbit_eV_per_atom": -1.424, "band_gap_with_spin_orbit_eV": 2.3, "dimensions_of_bonding": 3, "is_polar": false, "nearest_neighbours_Å": {"Mn–Cl": 2.35, "Hg–Cl": 2.51, "K–Cl": 3.09}, "neighbours": {"K": "9 Cl at 3.09 to 3.66 Å", "Hg": "6 Cl (2 at 2.51, 2 at 2.75 and 2 at 2.81 Å) [HgCl₆ octahedron, uneven bonds, angles 80 to 100°]", "Mn": "4 Cl (2 at 2.35 and 2 at 2.38 Å) [MnCl₄ tetrahedron, angles 103 to 116°]", "Cl1": "2 Hg at 2.51 Å (129° apart) and 1 K at 3.16 Å", "Cl2": "1 Mn at 2.35 Å, 1 Hg at 2.75 Å (Mn–Cl–Hg 120°) and 2 K at 3.09 and 3.57 Å", "Cl3": "1 Mn at 2.38 Å, 1 Hg at 2.81 Å (Mn–Cl–Hg 128°) and 2 K at 3.21 and 3.66 Å"}, "shortest_distances_of_other_pairs_Å": {"K–Mn": 3.94}, "lowest_mixture_of_other_formulas": [{"formula": "KMnCl3", "space_group": "Pnma", "share_of_atoms": 0.625, "formation_energy_eV_per_atom": -1.919, "structure_is_from": "the Materials Project"}, {"formula": "HgCl2", "space_group": "Pnma", "share_of_atoms": 0.375, "formation_energy_eV_per_atom": -0.77, "structure_is_from": "the Materials Project"}], "energy_above_that_mixture_meV_per_atom": 59}, "notes_on_the_results": {"notes": ["Through its 6 Cl, Hg shares corners with 2 Hg (Hg–Cl–Hg 129°) and 4 Mn. Through its 4 Cl, Mn shares corners with 4 Hg. That count leaves out K.", "Occupations of the d shells' natural orbitals, out of 1 for each spin, with U = 1.7 eV on Mn: Mn, majority 1.00 × 2, 0.99 × 3 and minority 0.08, 0.07 × 2, 0.04, 0.03."]}, "run_times": {"relaxation_and_ground_state": ["The learned potential PET-OMat, first guess at the structure, which DFT may not use (16 atoms): 11 s on 4 vCPUs (Intel Xeon).", "r²SCAN+U+rVV10 single point, 19 runs (spin-polarised): from 4 s (16 atoms, 3×3×3 k-mesh, light settings) to 38 s (32 atoms, 12 k-points, light settings) on 16 vCPUs, summing to 4.5 min.", "r²SCAN+U+rVV10 relaxation (16 atoms, 3×3×3 k-mesh, spin-polarised, 7 steps): 31 s on 16 vCPUs (Intel Xeon).", "r²SCAN+U+rVV10 single point with band energies, 3 runs (32 atoms, spin-polarised): from 16 s (48 k-points, bands at 5 k-points) to 39 s (48 k-points, bands at 55 k-points) on 16 vCPUs, summing to 91 s.", "r²SCAN+U+rVV10+SOC single point with band energies (32 atoms, 8 k-points, bands at 11 k-points): 78 s on 16 vCPUs (Intel Xeon).", "Together these used 2.1 vCPU-hours."]}}